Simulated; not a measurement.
{"formula": "IrAs2", "space_group": "P2_1/c", "property": "vacancy", "of": {"defect": "Ir vacancy", "charge": 0}, "method": {"name": "r²SCAN supercell, relaxed in a fixed cell", "program": "dft", "known_error": "In 25 pure metals the vacancy's energy was 0.3 eV from the measured one on average and up to 1.1 eV off, and five vacancies other than O's in compounds with a gap were 0.2 to 1.1 eV too low; no alloy or metallic compound was checked, and of magnetic compounds only two oxides, whose O vacancies were 0.3 and 0.9 eV too high."}, "notes": ["It is in a supercell of 72 atoms that repeats every 11.5 Å.", "In the compound the chemical potential of Ir is at most its element's, and wherever it is lower, the vacancy costs less by as much.", "Only the neutral defect was calculated, though in a crystal with a gap a charged one may cost less.", "The values leave out spin–orbit coupling."], "values": {"formation_energy_with_its_atom_put_in_its_element_eV": 4.5, "the_same_with_no_atom_moved_eV": 4.74, "element_as": "fcc Ir (space group Fm-3m)", "change_of_net_moment_muB": 1.0}, "structure": {"cell": {"a": 6.09, "b": 6.097, "c": 6.189, "beta": 112.89}, "sites": [["Ir", "4e", 0.2275, 0.0004, 0.2085], ["As", "4e", 0.1616, 0.1291, 0.8161], ["As", "4e", 0.3456, 0.6256, 0.1265]], "relaxed_in": "r²SCAN", "starting_structure": "a measured one from the Crystallography Open Database"}, "ground_state": {"method": "r²SCAN", "program": "dft", "energy_above_hull_meV_per_atom": 0, "magnetic_order": "none"}, "notes_on_the_results": {"notes": ["Relaxing moves the nearest atoms: 6 As by between 0.11 Å inwards and 0.06 Å outwards.", "The crystal's gap in r²SCAN is 0.91 eV, and the vacancy leaves 1.0 electrons in it, about 0.3 eV above the valence band, and 3.0 empty states in it, about 0.6 eV above the valence band.", "A learned potential (PET-OMat) gave DFT its first guess, and found no other low minimum by pushing the atoms around this vacancy. Ten further starting structures for DFT had a new bond or two between the vacancy's anions, or one anion moved into the empty site. Those gave no clearly lower form. Also relaxed: the same site from a starting structure with an anion in the empty site, 1.13 eV higher (its largest move is As's 2.59 Å, its shortest new contact is As–As at 2.44 Å and its highest filled level lies about 0.5 eV above the valence band); the same site from a starting structure with an anion in the empty site, 1.66 eV higher (its largest move is As's 2.54 Å, its shortest new contact is As–As at 2.44 Å and its highest filled level lies about 0.3 eV above the valence band); the same site from a starting structure with an anion in the empty site, 1.82 eV higher (its largest move is As's 2.45 Å, its shortest new contact is As–As at 2.47 Å and its highest filled level lies about 0.4 eV above the valence band).", "The remaining notes are on the crystal's structure and ground state.", "At its size, the gap in r²SCAN is typically 20 to 40% too narrow, by our tests, and can be under half the real one."]}, "run_times": {"this_property": ["The learned potential PET-OMat, relaxations of a supercell with a vacancy (71 atoms, 1 defect position): 31 s on 16 vCPUs (Intel Xeon).", "r²SCAN relaxation in a fixed cell, 22 runs (8 k-points): from 66 s (72 atoms, 5 steps) to 2.4 min (71 atoms, spin-polarised, 5 steps) on 16 vCPUs (AMD EPYC), summing to 39 min.", "r²SCAN single point, 24 runs (71 atoms, spin-polarised): from 60 s (8 k-points) to 3.9 min (30 k-points) on 16 vCPUs (AMD EPYC), summing to 34 min.", "r²SCAN single point (12 atoms, 48 k-points): 13 s on 4 vCPUs (AMD EPYC).", "Together these used 20 vCPU-hours.", "Its runs, timed or not, include those on the perfect crystal, but not any shared ones behind its element's energy."]}}